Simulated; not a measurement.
{"formula": "TlCl", "space_group": "Cmcm", "property": "relaxed structure and formation energy", "method": {"name": "r²SCAN+rVV10", "program": "our DFT code", "known_error": "On layered crystals in our tests, it missed measured formation enthalpies by 0.08 eV per atom and volumes by 1.9% on average. Its competing phases and elements may have used any of our builds. Put on one zero, their energies agreed within 0.13 meV per atom in nine of ten, but about one magnetic run in fifty ended in another state."}, "notes": ["A learned potential took the relaxation's first steps, and DFT finished it. No distortion of lower symmetry was looked for, except any that an order of spins or orbitals brings, so the crystal may be unstable against one.", "The values with spin–orbit coupling rest on a further run, with no atom moved. All the others leave it out. In our tests on six compounds, our DFT code and VASP differed by 0.01 eV per atom on average in the coupling's effect on the formation energy.", "The hull is built from a list of measured and predicted phases of these elements, in the same method. Most of those were relaxed by a learned potential and then loosely by DFT, which in a few left the potential's cell as it was.", "Without spin–orbit coupling, which lowers free atoms of Tl, Pb, Bi and Po, the cohesive energy is too high.", "The formation energy is relative to hcp Tl and Cl₂ molecules.", "A real form can lie above another if it is made at high pressure or temperature. DFT can also misrank two forms, as r²SCAN puts rutile above anatase, and hcp Co above bcc.", "Without spin–orbit coupling, the gap in r²SCAN+rVV10 of a halide of Tl or Pb is typically about 10% too narrow.", "With spin–orbit coupling a gap in r²SCAN+rVV10 is usually too narrow, so it needn't be nearer the real one than the gap without."], "values": {"formation_energy_eV_per_atom": -1.2, "energy_above_hull_meV_per_atom": 14, "cohesive_energy_eV_per_atom": 3.03, "band_gap_eV": 2.58, "gap_is_direct": false, "least_direct_gap_eV": 2.66, "density_g_per_cm3": 6.78, "volume_Å3_per_atom": 29.36, "magnetic_order": "none", "formation_energy_with_spin_orbit_eV_per_atom": -1.115, "band_gap_with_spin_orbit_eV": 2.34, "least_direct_gap_with_spin_orbit_eV": 2.46, "dimensions_of_bonding": 2, "is_polar": false, "nearest_neighbours_Å": {"Tl–Cl": 2.97}, "neighbours": {"Tl": "5 Cl (1 at 2.97 and 4 at 3.18 Å) and 2 Tl at 3.56 Å [2 more Cl at 3.62 Å]", "Cl": "5 Tl (1 at 2.97 and 4 at 3.18 Å)"}, "lowest_mixture_of_other_formulas": [{"formula": "Tl5Cl6", "space_group": "C2/m", "share_of_atoms": 0.917, "formation_energy_eV_per_atom": -1.09, "structure_is_from": "Alexandria"}, {"formula": "Tl", "share_of_atoms": 0.083}], "energy_above_that_mixture_meV_per_atom": -201}, "measured": ["Measured on TlCl (cubic, Pm-3m): band gap 3.2 eV.", "Measured on TlCl (Pm-3m): band gap 3.2 eV (single crystal, luminescence excitation spectra).", "Measured on TlCl (Pm-3m): cohesive energy 2.6 eV per atom.", "Measured on TlCl (Pm-3m): cohesive energy 121.7 kcal/mol.", "Measured on TlCl (Pm-3m): cohesive energy 508 kJ/mol (heats of formation).", "Measured on TlCl (cubic, Pm-3m): density 7 g/cm³ (293 K).", "Measured on TlCl (CsCl type (B2), Pm-3m): density 7 g/cm³.", "Measured on TlCl (Pm-3m): formation enthalpy -204.1 kJ/mol (298 K).", "Measured on TlCl (CsCl type, Pm-3m): formation enthalpy -204 kJ/mol.", "Measured on TlCl (Pm-3m): smallest direct gap 3.42 eV.", "Measured on TlCl (CsCl structure, Pm-3m): smallest direct gap 3.41 eV (4.2 K, X6+ to X6-).", "Measured on TlCl (Pm-3m): volume 29.68 Å³/atom (diffraction)."], "structure": {"cell": {"a": 4.131, "b": 11.875, "c": 4.788}, "sites": [["Tl", "4c", 0, 0.1107, 0.25], ["Cl", "4c", 0, 0.3606, 0.25]], "relaxed_in": "r²SCAN+rVV10", "before_relaxation": {"source": "a calculated one from the Materials Project", "space_group": "Cmcm", "cell": {"a": 4.271, "b": 12.222, "c": 4.717}, "sites": [["Tl", "4c", 0, 0.1131, 0.25], ["Cl", "4c", 0, 0.3565, 0.25]]}}, "notes_on_the_results": {"notes": ["Through its 5 Cl, Tl shares edges with 8 Tl, and corners with 4 Tl (Tl–Cl–Tl 168°).", "The strongest bonds, judged by their lengths, form layers, and the shortest contact between those is Tl–Tl at 3.56 Å.", "The crystal lies 14 meV per atom above another structure of this formula, a measured one (COD 9008794) in space group Pm-3m. That structure has a formation energy of −1.214 eV per atom and 27.3 Å³ per atom, and is listed with 2 atoms in its primitive cell. On its own mesh of k-points, that structure's gap is 2.8 eV in r²SCAN+rVV10.", "The relaxed crystal is itself among the listed phases, one from the Materials Project, and the Materials Project or the COD lists a sample in its space group.", "No moments survive from a start with parallel spins.", "The band gap is indirect, from a point near k = (0, 1, 0.41) to a point near k = (0.45, 0, 0). The least direct gap lies at a point near k = (0, 1, 0.4). Here k is in the reciprocal axes of the conventional cell."]}, "run_times": {"relaxation_and_ground_state": ["Our DFT code, r²SCAN+rVV10 single point, 2 runs (4 atoms): 5 s (48 k-points) and 7 s (72 k-points, spin-polarised) on 4 vCPUs (AMD EPYC).", "Our DFT code, r²SCAN+rVV10 relaxation, 2 runs (4 atoms): 9 s (72 k-points, 7 steps) and 12 s (320 k-points, 4 steps) on 4 vCPUs (AMD EPYC).", "Our DFT code, r²SCAN+rVV10 single point with band energies, 2 runs (4 atoms, 72 k-points): 6 s (bands at 16 k-points) and 8 s (bands at 105 k-points) on 4 vCPUs (AMD EPYC).", "Our DFT code, r²SCAN+rVV10+SOC single point with band energies (4 atoms, 48 k-points, bands at 13 k-points): 9 s on 4 vCPUs (AMD EPYC).", "Our DFT code, r²SCAN+rVV10+SOC single point with band energies (4 atoms, 48 k-points, with a search for the band edges over many further k-points): 6 s on 16 vCPUs (AMD EPYC).", "Together these used 5.3 vCPU-minutes."]}}